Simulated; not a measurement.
{"title": "A matched pair for the selective deposition of Al: AlH₃(NMe₃), with SiMe₃(NMe₂) as the inhibitor, on TiN(100) and on SiO₂", "precursor": "AlH₃(NMe₃) [trihydrido(trimethylamine)aluminium]", "inhibitor": "SiMe₃(NMe₂) [(dimethylamino)trimethylsilane]", "co-reactant": "H₂ [hydrogen]", "series": ["Selective deposition: each precursor, after SiMe₃(NMe₂) [(dimethylamino)trimethylsilane], on two surfaces. The first is bare TiN(100), and the second is amorphous SiO₂ with 4.1 OH per nm²"], "method": "Plane-wave PAW DFT, on periodic slabs. Learned potentials quenched any glass and proposed the poses and paths, and r²SCAN+rVV10 refined the lowest, so it gives the structures, bond lengths and charges. The other functionals' energies are single points on those structures, with hybrids only where the slab has a gap. A lower pose or path may exist, and only a few sorts of first reaction were searched. On a layer those were up to three sorts at what is left of the surface, and one attack on the inhibitor.", "known_errors": "Such calculations failed our test of whether they predict a measured selectivity. A kinetic rule, which we fixed beforehand, turned their energies into a call of growth on one surface, on the other, or with no selectivity. It was right for 22 of 50 published cases (44%), where always saying “no selectivity” is right for 25. Of the 25 selective cases it got 6 and had 3 backwards, and it called 9 of the other 25 selective. Where all the functionals agreed it was right for 19 of 38. On 24 further cases it got 11, as does that same guess. This tests the slabs, the energies and that rule together, and says nothing of any one energy's accuracy. The simpler comparisons of rates that are given here weren't tested themselves, and neither they nor the methods' agreement should be read as a forecast of whether or where a film grows. Each surface is one small, ideal patch, which is taken to stay as it is. A rate is that of the most reactive site that was found, however scarce, so a face with few such sites can seem as reactive as one with many. Steps, grain boundaries, dirt, later reactions, the precursor's decomposition in the gas and the growth of nuclei are left out, so a ratio of first steps' rates isn't a film's selectivity. This method's transition states missed our check against measurements: r²SCAN+rVV10 put 18 of 19, mostly of small molecules on silicon and metals, lower against the gas than experiments do, and was off by 0.38 eV on average (76% of their mean size, or 3.7 decades in a rate at 250 °C), and rev-vdW-DF2 by 0.30 eV (59%). A second check judged r²SCAN+rVV10's mean errors by pass marks that we fixed beforehand. Its measurements are mostly of small molecules, and its desorptions mostly of weakly bound ones, near 200 K. The 55 free-energy barriers to desorption from metals were 22% off, mostly too high, which passes, but is no better than guessing one value for all (rev-vdW-DF2 was 30% off, mostly too low, and misses). Without Au and Ag r²SCAN+rVV10's error is 32%, which would miss. The 31 on bare oxides and graphite were 18% off, which passes (rev-vdW-DF2 was 29% off, and misses). The 20 prefactors of desorption were 1.5 decades off, mostly too high, which only just passes, but is no better than guessing one value for all. The 16 free-energy barriers to a first reaction on metals were 26% off, mostly too low, which misses (rev-vdW-DF2 was 26% off, mostly too low, and misses). The 14 free-energy barriers to a layer's decomposition on metals were 51% off, mostly too high, which misses, and is no better than guessing one value for all (rev-vdW-DF2 was 50% off, and misses). The worst was four times too high, in a perfect layer that left its fragments no free site, and 3 more layers gave no value. The 10 chances that a precursor reacts at a collision were 4.2 decades off, too high in 8, which misses, and is no better than guessing one value for all (rev-vdW-DF2 was 4.0 decades off, too high in 8, and misses). About half of those references are our estimates from the dose that saturates a face, whereas the calculation is for its best site. The 12 chances that H₂ or CH₄ reacts at a collision with a metal were 1.6 decades off, too high in 12, which passes (rev-vdW-DF2 was 1.0 decades off, too high in 10, and passes). The 43 full layers' densities were 27% off, which misses. On metals the outcome was right for 42 of 43 molecules that react on heating, and 18 of 27 that leave whole, which misses. Another 5 of its slowest cases hadn't ended. No rate was checked for a precursor of Mo, Ru or Hf, on a native oxide, or for any precursor on a layer. The SiO₂ slab isn't in its lowest form. The values here count from the slab as it was prepared, unless they say otherwise.", "definitions": "Energies are electronic ones, in eV, with no zero-point term. A binding energy, a top and a reaction energy count from the surface and the molecule apart, and are negative where they lie lower. A reaction's top is its highest saddle, or what stands in for one, and its products may lie higher still. Its barrier is that top above the whole molecule's bound state, as it's given. No barrier was searched between that state and the gas or a path's start, so the desorption barrier is taken as the binding's size. A reaction's values are those of the site where its path was followed, and its product may lie lower at another. A table of the fastest reaction's rates takes each method's own fastest at each temperature. But on a layer each reaction's way in from the gas was followed too, and gives the top where it's the harder step. A layer's loss counts from the intact layer, with any co-reactant apart. It's that of one of the better-held molecules, so a weaker one may go sooner, and the last ones later. A method that has no value for it is given r²SCAN+rVV10's in the fates. Those and the uptakes are a freshly dosed layer's, before any co-reactant. A star marks what is bound to the surface, and ·H a molecule or ligand that has taken up a hydrogen.", "rates": {"about": "Rates are by transition-state theory, from each named method's energies on r²SCAN+rVV10's structures, with a value for each temperature. The spread is the range of the methods' logarithms. rev-vdW-DF2 and optB88-vdW are close kin, so their agreement shows little. Gases are ideal, with their translation, rigid rotation, symmetry number and spin. Calculated vibrations are r²SCAN+rVV10's harmonic ones, of the whole molecule and of the surface's light atoms that it engages. A small imaginary one counts as real, and any under 50 cm⁻¹ is raised to that. Estimated vibrations come from a rule of ours, which turns a gas's rigid motions into soft vibrations and is fitted to calculated ones, so their prefactors are only typical ones. On 919 calculated states, most of them outside that fit, it misses the free energy's thermal part by 12% on average (about 13-fold in a rate at 280 °C), and by far more with bulky ligands, so it's shifted to match a like calculated state where there is one. For a bulky precursor that is bonded or reacting on an insulator's layer, that shift instead comes from fits of ours to how tightly its structure is held, made on about 4,000 calculated states. With each face left out in turn, they miss those states' thermal part by 5% on average (about threefold in a rate at 250 °C). They're less sure in the most crowded states, and at a top that is no saddle. Every site is taken to cover 0.2 nm², to match the calculated one, to ignore its neighbours and to trap each molecule that strikes it while it's empty. Desorption follows from that by detailed balance. “At once” marks a constant over kT/h, about 10¹³ s⁻¹, where this theory fails and no spread is given. A reaction's rate is how fast an unreacted site is converted for good, if that were its only reaction. A product can fall back until its by-product leaves, or until a further step uses it up, which is assumed to take a second. Only the time that a site spends unreacted is counted, so a rate can exceed that step's. A layer's group that leaves as a molecule counts as lost only once it's in the gas. An H atom that splits off an arriving molecule on a metal is assumed not to return. The rate includes the wait for a molecule, so it can't exceed the collisions, and methods that all reach that limit may still differ on the barrier. Tunnelling, other conformers and a weakly bound molecule's free gliding are left out, so the spread isn't the whole error. These are single steps on an ideal face, and not rates of growth.", "celsius": [150, 250, 350], "pressures_Pa": {"precursor": 10, "inhibitor": 100, "co-reactant": 100}}, "surfaces": {"TiN(100)": {"is": "bare TiN(100)", "work_function_eV": {"r²SCAN+rVV10": 2.79}}, "SiO₂": {"is": "amorphous SiO₂ with 4.1 OH per nm²", "note": "This is one patch of 1.5 nm² of one glass, whose sites differ from each other and from other patches'. It has strained small rings, and hollows about 5 Å deep.", "slab's_band_edges_from_the_vacuum_eV": {"r²SCAN+rVV10": {"highest_filled": -8.15, "lowest_empty": -1.93}, "HSE06-D3(BJ)": {"highest_filled": -9.09, "lowest_empty": -1.75}}}}, "precursor_on_the_clean_surfaces": {"TiN(100)": {"cell": "1.16 nm², 104 atoms before the gas, 3×3 k-points and 510 eV", "doubts": ["Some of these results are doubtful; see the notes after them."], "whole_molecule": {"held_by": "1 bond between its Al and the face's N and 2 bonds between its H and the face's Ti", "shortest_distances_Å": {"its Al to the face's N": 1.99, "its H to the face's Ti": 1.93}, "its_most_stretched_bond": "Al–N, by 5%", "bader_charge_of_the_bound_molecule_e": 0.13, "binding_energy_eV": {"r²SCAN+rVV10": -2.12, "rev-vdW-DF2": -1.87, "optB88-vdW": -1.94, "spread": "0.25 eV (12%)"}, "vibrations": "calculated", "desorption": {"log10_prefactor_per_second_at_250_C": 17.8, "log10_rate_constant_per_second": {"r²SCAN+rVV10": [-6.0, -1.4, 1.7], "rev-vdW-DF2": [-2.9, 1.1, 3.7], "optB88-vdW": [-3.8, 0.3, 3.1], "spread": [3.1, 2.5, 2.0]}}}, "fastest_reaction_by_r²SCAN+rVV10_at_250_C": {"equation": "AlH₃(NMe₃) → AlH₃* + NMe₃*, and then C₃H₉N leaves to the gas", "doubts": ["Some of these results are doubtful; see the notes after them."], "sort": "scission of its Al–NMe₃ bond", "lengths_at_its_top_Å": {"Al–N, parting": 3.69}, "reaction_energy_with_the_by_product_in_the_gas_eV": {"r²SCAN+rVV10": -1.14, "rev-vdW-DF2": -0.99, "optB88-vdW": -1.0, "spread": "0.15 eV (13%)"}, "desorption_barrier_of_the_by_product_eV": {"r²SCAN+rVV10": 1.22, "rev-vdW-DF2": 1.06, "optB88-vdW": 1.19, "spread": "0.16 eV (13%)"}, "vibrations": "calculated", "log10_prefactor_per_second_at_250_C": 13.9, "notes_on_the_results": {"doubts": ["Another proposed path, which might be lower, came to nothing in DFT.", "Its saddle is very loose, or another motion's.", "Its by-product was taken away and the rest relaxed. A short scan of any bond that held it met nothing harder than the reaction itself, but no saddle was searched for, so the rate is an upper limit."]}}, "other_reactions": [{"equation": "AlH₃(NMe₃) → AlH₂(NMe₃)* + H*", "r²SCAN+rVV10": {"reaction_energy_eV": -1.22}, "notes_on_the_results": {"doubts": ["At 250 °C its product mostly falls back."]}}], "notes_on_the_results": {"doubts": ["The program warned of the electronic state or energy of the bound molecule (density in vacuum)."]}}, "SiO₂": {"cell": "1.45 nm², 101 atoms before the gas, 1×1 k-points and 540 eV", "whole_molecule": {"held_by": "2 dihydrogen bonds between its H and the face's H", "shortest_distances_Å": {"its H to the face's H": 1.48}, "bader_charge_of_the_bound_molecule_e": 0.13, "binding_energy_eV": {"r²SCAN+rVV10": -1.17, "rev-vdW-DF2": -1.14, "optB88-vdW": -1.37, "HSE06-D3(BJ)": -1.29, "ωB97M-V": -1.14, "spread": "0.23 eV (20%)"}, "vibrations": "calculated", "desorption": {"log10_prefactor_per_second_at_250_C": 16.8, "log10_rate_constant_per_second": {"r²SCAN+rVV10": [4.4, 6.8, 8.4], "rev-vdW-DF2": [4.8, 7.1, 8.6], "optB88-vdW": [2.0, 4.9, 6.8], "HSE06-D3(BJ)": [3.0, 5.7, 7.4], "ωB97M-V": [4.8, 7.1, 8.6], "spread": [2.8, 2.2, 1.8]}}}, "fastest_reaction_by_r²SCAN+rVV10_at_250_C": {"equation": "O–H* + AlH₃(NMe₃) → O–AlH₂(NMe₃)* + H₂", "sort": "exchange of its H with the face's O–H", "lengths_at_its_top_Å": {"O–H, parting": 1.19, "Al–H, parting": 1.77, "H–H, forming": 1.06, "Al–O, forming": 2.05}, "reaction_energy_with_the_by_product_in_the_gas_eV": {"r²SCAN+rVV10": -2.27, "rev-vdW-DF2": -2.23, "optB88-vdW": -2.45, "HSE06-D3(BJ)": -2.25, "ωB97M-V": -2.21, "spread": "0.24 eV (11%)"}, "desorption_barrier_of_the_by_product_eV": {"r²SCAN+rVV10": 0.07, "rev-vdW-DF2": 0.07, "optB88-vdW": 0.1, "HSE06-D3(BJ)": 0.09, "ωB97M-V": 0.08, "spread": "0.03 eV"}, "vibrations": "calculated", "log10_prefactor_per_second_at_250_C": 11.8}, "other_reactions": [{"equation": "AlH₃(NMe₃) → AlH₃* + NMe₃", "doubts": ["Some of these results are doubtful; see the notes after them."], "r²SCAN+rVV10": {"reaction_energy_with_the_by_product_in_the_gas_eV": 0.27}, "notes_on_the_results": {"doubts": ["Its saddle is very loose, or another motion's."]}}]}}, "inhibitor_on_the_clean_surfaces": {"TiN(100)": {"cell": "1.16 nm², 104 atoms before the gas, 3×3 k-points and 510 eV", "whole_molecule": {"held_by": "1 bond between its N and the face's Ti", "shortest_distances_Å": {"its N to the face's Ti": 2.53}, "its_most_stretched_bond": "Si–N, by 3%", "bader_charge_of_the_bound_molecule_e": -0.07, "binding_energy_eV": {"r²SCAN+rVV10": -1.21, "rev-vdW-DF2": -0.98, "optB88-vdW": -1.16, "spread": "0.23 eV (19%)"}, "vibrations": "calculated", "desorption": {"log10_prefactor_per_second_at_250_C": 19.3, "log10_rate_constant_per_second": {"r²SCAN+rVV10": [6.1, 8.7, 10.4], "rev-vdW-DF2": [8.9, 10.9, 12.2], "optB88-vdW": [6.8, 9.2, 10.8], "spread": [2.8, 2.2, 1.8]}}}, "fastest_reaction_by_r²SCAN+rVV10_at_250_C": {"equation": "SiMe₃(NMe₂) → C₅H₁₄NSi* + H*, by C–H scission, on the face's metal atoms", "doubts": ["Some of these results are doubtful; see the notes after them."], "sort": "scission of one of its C–H bonds on the face's metal atoms", "lengths_at_its_top_Å": {"C–H, parting": 1.67}, "bader_charge_of_the_gas's_atoms_at_its_end_e": -1.1, "vibrations": "calculated", "log10_prefactor_per_second_at_250_C": 12.3, "notes_on_the_results": {"doubts": ["By r²SCAN+rVV10 at 250 °C its H could return within a second, so its rate holds only if that H is carried off."]}}, "other_reactions": [{"equation": "SiMe₃(NMe₂) → C₅H₁₄NSi* + H*, by C–H scission, with the H going to the face's N", "notes_on_the_results": {"doubts": ["At 250 °C its product mostly falls back."]}}, {"equation": "SiMe₃(NMe₂) → SiMe₃* + NMe₂*", "notes_on_the_results": {"doubts": ["At 250 °C its product mostly falls back."]}}]}, "SiO₂": {"cell": "1.45 nm², 101 atoms before the gas, 1×1 k-points and 540 eV", "whole_molecule": {"held_by": "1 hydrogen bond between its N and the face's H", "shortest_distances_Å": {"its N to the face's H": 1.61}, "its_most_stretched_bond": "Si–N, by 3%", "bader_charge_of_the_bound_molecule_e": 0.12, "binding_energy_eV": {"r²SCAN+rVV10": -1.08, "rev-vdW-DF2": -1.06, "optB88-vdW": -1.3, "HSE06-D3(BJ)": -1.18, "ωB97M-V": -1.06, "spread": "0.24 eV (22%)"}, "vibrations": "calculated", "desorption": {"log10_prefactor_per_second_at_250_C": 18.4, "log10_rate_constant_per_second": {"r²SCAN+rVV10": [6.5, 8.8, 10.3], "rev-vdW-DF2": [6.8, 9.0, 10.5], "optB88-vdW": [4.0, 6.7, 8.6], "HSE06-D3(BJ)": [5.4, 7.9, 9.6], "ωB97M-V": [6.9, 9.1, 10.6], "spread": [2.9, 2.4, 2.0]}}}, "fastest_reaction_by_r²SCAN+rVV10_at_250_C": {"equation": "O–H* + SiMe₃(NMe₂) → O–SiMe₃* + HNMe₂", "doubts": ["Some of these results are doubtful; see the notes after them."], "sort": "exchange of its NMe₂ with the face's O–H", "lengths_at_its_top_Å": {"O–H, parting": 2.16, "H–N, forming": 1.02, "Si–O, forming": 1.93}, "reaction_energy_with_the_by_product_in_the_gas_eV": {"r²SCAN+rVV10": -0.99, "rev-vdW-DF2": -0.92, "optB88-vdW": -1.02, "HSE06-D3(BJ)": -1.01, "ωB97M-V": -1.0, "spread": "0.10 eV (10%)"}, "desorption_barrier_of_the_by_product_eV": {"r²SCAN+rVV10": 0.51, "rev-vdW-DF2": 0.47, "optB88-vdW": 0.66, "HSE06-D3(BJ)": 0.54, "ωB97M-V": 0.54, "spread": "0.19 eV (37%)"}, "vibrations": "calculated", "log10_prefactor_per_second_at_250_C": 12.1, "notes_on_the_results": {"doubts": ["An approximate top stands in for its transition state, so its rate is rough.", "Its top is a saddle that a separate search of ours found, and wasn't converged again here."]}}}}, "inhibitor_layers": {"TiN(100)": {"form": "a layer of SiC₅H₁₄N from SiMe₃(NMe₂), held by C–Ti and N–Ti bonds (SiMe₃(NMe₂) → SiC₅H₁₄N* + ½ H₂)", "doubts": ["Some of these results are doubtful; see the notes after them."], "molecules_in_the_cell": 4, "molecules_per_nm2": 2.2, "height_Å": 5.5, "bonds_to_the_face": {"C–Ti": {"for_each_molecule": 1.0, "mean_Å": 2.22}, "N–Ti": {"for_each_molecule": 1.0, "mean_Å": 2.41}}, "share_of_the_face_hidden_from_above": 0.92, "widest_opening_from_above_Å": 1.5, "widest_opening_with_one_missing_Å": 5.3, "energy_of_adding_the_first_eV": {"r²SCAN+rVV10": -0.99, "rev-vdW-DF2": -0.67, "optB88-vdW": -0.88, "spread": "0.32 eV (32%)"}, "notes_on_the_results": {"doubts": ["By r²SCAN+rVV10 this form wouldn't be taken up in 100 s at 100 Pa and then stay for a second, between 100 and 300 °C, so the layer may not form.", "The program warned of the cell with 1 molecule (density in vacuum).", "The program warned of the cell with 2 molecules (density in vacuum).", "The program warned of the cell with 3 molecules (density in vacuum).", "The program warned of the cell with 4 molecules (density in vacuum).", "The program warned of the cell with 5 molecules (density in vacuum).", "The program warned of the layer with a hole (density in vacuum)."]}}, "SiO₂": {"form": "a layer of SiC₃H₉ from SiMe₃(NMe₂), held by Si–O bonds, in place of some of the face's H (SiMe₃(NMe₂) + H* → SiC₃H₉* + C₂H₇N)", "molecules_in_the_cell": 4, "molecules_per_nm2": 2.8, "height_Å": 3.1, "bonds_to_the_face": {"Si–O": {"for_each_molecule": 1.0, "mean_Å": 1.67}}, "share_of_the_face_hidden_from_above": 0.79, "widest_opening_from_above_Å": 3.2, "widest_opening_with_one_missing_Å": 5.1, "face's_protons_left_in_the_cell": {"O–H": 2}, "energy_of_adding_the_first_eV": {"r²SCAN+rVV10": -1.06, "rev-vdW-DF2": -0.97, "optB88-vdW": -1.11, "HSE06-D3(BJ)": -1.12, "ωB97M-V": -1.06, "spread": "0.15 eV (14%)"}, "loss_by_heat": {"equation": "C₃H₉OSi* + H* → C₃H₁₀OSi", "doubts": ["Some of these results are doubtful; see the notes after them."], "reaction_energy_with_the_by_product_in_the_gas_eV": {"r²SCAN+rVV10": 2.16, "rev-vdW-DF2": 1.95, "optB88-vdW": 2.21, "HSE06-D3(BJ)": 2.31, "ωB97M-V": 2.17, "spread": "0.36 eV (17%)"}, "vibrations": "calculated and estimated", "log10_rate_per_molecule_per_second": {"r²SCAN+rVV10": [-5.6, -1.4, 1.1], "rev-vdW-DF2": [-3.7, -0.4, 1.9], "optB88-vdW": [-6.0, -1.5, 1.2], "HSE06-D3(BJ)": [-7.2, -2.5, 0.2], "ωB97M-V": [-5.7, -1.7, 0.8], "spread": [3.5, 2.1, 1.7]}, "notes_on_the_results": {"doubts": ["Its top has no imaginary vibration among the atoms that were moved, so it's very flat, or needs more of the face to move.", "A path with a saddle 0.28 eV lower was passed over, for its poorer product or its other stages.", "The step C₃H₉OSi* + H* → C₃H₁₀OSi uses up a cell's 2 remaining acidic H, so by itself it can take at most 2 of its 4 molecules, and only thins the layer.", "The layer is crowded, in that its weakest molecule gains 0.4 eV less than a lone one in r²SCAN+rVV10. Any one molecule's loss can relieve that, so a fast loss may only thin the layer."]}}, "loss_by_H₂": {"equation": "C₃H₉Si* + H₂ → C₃H₁₀Si + H*", "doubts": ["Some of these results are doubtful; see the notes after them."], "reaction_energy_with_the_by_product_in_the_gas_eV": {"rev-vdW-DF2": 1.13, "optB88-vdW": 1.4, "HSE06-D3(BJ)": 1.21, "ωB97M-V": 1.29}, "vibrations": "calculated", "log10_rate_per_molecule_per_second": {"rev-vdW-DF2": [-24.9, -19.4, -15.7], "optB88-vdW": [-25.6, -20.0, -16.1], "HSE06-D3(BJ)": [-25.7, -16.2], "ωB97M-V": [-27.4, -21.4, -17.4]}, "notes_on_the_results": {"doubts": ["The layer is crowded, in that its weakest molecule gains 0.4 eV less than a lone one in r²SCAN+rVV10. Any one molecule's loss can relieve that, so a fast loss may only thin the layer."]}}}}, "precursor_on_a_full_layer": {"TiN(100)": "It wasn't calculated, since this layer isn't shown to stay at any of these temperatures, by any of the methods.", "SiO₂": {"note": "These take the layer as given, though r²SCAN+rVV10 doesn't show it to stay at 350 °C.", "cell": "1.45 nm², with 149 atoms in the slab and its layer, 1×1 k-points and a cutoff of 540 eV", "whole_molecule": {"held_by": "no bond or hydrogen bond, going by distances", "shortest_distances_Å": {"its H to an inhibitor's H": 2.33}, "height_of_its_Al_above_the_undisturbed_layer's_highest_heavy_atom_Å": 1.9, "bader_charge_of_the_bound_molecule_e": 0.01, "binding_energy_eV": {"r²SCAN+rVV10": -0.43, "rev-vdW-DF2": -0.39, "optB88-vdW": -0.6, "HSE06-D3(BJ)": -0.48, "ωB97M-V": -0.51, "spread": "0.21 eV (49%)"}, "vibrations": "estimated", "desorption": {"log10_rate_constant_per_second": {"r²SCAN+rVV10": [12.6, "at once", "at once"], "rev-vdW-DF2": ["at once", "at once", "at once"], "optB88-vdW": [10.5, 11.7, 12.4], "HSE06-D3(BJ)": [12.0, 12.9, "at once"], "ωB97M-V": [11.6, 12.6, "at once"]}}}, "other_reactions": [{"equation": "O–H* + AlH₃(NMe₃) → O–AlH₂(NMe₃)* + H₂", "r²SCAN+rVV10": {"reaction_energy_with_the_by_product_in_the_gas_eV": -0.75}}, {"equation": "O–[C₃H₉Si]* + AlH₃(NMe₃) → O–AlH₂(NMe₃)* + [C₃H₉Si]H, where the inhibitor's group is in square brackets", "r²SCAN+rVV10": {"reaction_energy_with_the_by_product_in_the_gas_eV": -0.5}}]}}, "precursor_on_a_layer_with_one_molecule_missing": {"TiN(100)": "It wasn't calculated, since this layer isn't shown to stay at any of these temperatures, by any of the methods.", "SiO₂": {"note": "These take the layer as given, though r²SCAN+rVV10 doesn't show it to stay at 350 °C.", "cell": "1.45 nm², with 137 atoms in the slab and its layer, 1×1 k-points and a cutoff of 540 eV", "whole_molecule": {"held_by": "dihydrogen bonding of its H to the face's H", "shortest_distances_Å": {"its H to the face's H": 1.54}, "height_of_its_Al_above_the_undisturbed_layer's_highest_heavy_atom_Å": 1.0, "bader_charge_of_the_bound_molecule_e": 0.06, "binding_energy_eV": {"r²SCAN+rVV10": -0.62, "rev-vdW-DF2": -0.6, "optB88-vdW": -0.83, "HSE06-D3(BJ)": -0.68, "ωB97M-V": -0.67, "spread": "0.23 eV (37%)"}, "vibrations": "estimated", "desorption": {"log10_prefactor_per_second_at_250_C": 16.4, "log10_rate_constant_per_second": {"r²SCAN+rVV10": [10.3, 11.5, 12.2], "rev-vdW-DF2": [10.6, 11.7, 12.5], "optB88-vdW": [7.8, 9.5, 10.6], "HSE06-D3(BJ)": [9.6, 10.9, 11.8], "ωB97M-V": [9.7, 11.0, 11.8], "spread": [2.8, 2.2, 1.9]}}}, "other_reactions": [{"equation": "O–H* + AlH₃(NMe₃) → O–AlH₂(NMe₃)* + H₂", "r²SCAN+rVV10": {"reaction_energy_with_the_by_product_in_the_gas_eV": -1.78}}]}}, "comparison": {"about": "These are calculated steps on ideal slabs, and no forecast of whether or where a film grows, even where the methods agree. A rule that we built on such steps called 22 of 50 published cases of selective deposition rightly (44%), where always saying “no selectivity” gets 25. What follows comes from the same states as the rates above. The precursor's uptake is how often an empty site gains it for at least a second. Where the bound molecule stays that long, every collision is assumed to count, less any that a calculated saddle before that state turns back. Otherwise it's the collisions times the chance of its likeliest reaction that leaves its central atom there. It has a range where a product can fall back or carry that atom off, or where the whole molecule, if it ignored its neighbours, would fill most sites but leaves within a second, as the further step that uses that state up takes a second or no time. Where r²SCAN+rVV10 has a by-product leave within that second, its calculated exit is the further step, and gives no range. By our own criterion the inhibitor stays where a lone molecule takes the layer's form within 100 s at 100 Pa, and then can't return to the gas within a second. A form that loses an H to a metal, or an acidic one to a bare metallic nitride's N or a metal's adsorbed O (whose hop to the metal is assumed), stays instead unless it's over 0.2 eV uphill in free energy, with that H adsorbed or gone as H₂ at 0.1 Pa, and always where we lack the H's energy. The layer is then taken to be complete, unless heat removes one of its molecules, or takes one over the top of a scission on a metal (other than a β hydrogen's), within a second, which may only thin it, and the precursor then has no rate. Nor has it where a form that wouldn't last crosses such a top, or loses one of two fragments other than H, sooner than it returns to the gas. Otherwise, where no form stays the surface is taken to be clean, though a few molecules may still break there, and where only another form does, whose layer wasn't calculated, the precursor has no rate. A layer is full by our own cut-off on what a further molecule gains, and a missing molecule's site is as it was before the inhibitor came. Further bonds, cross-links and reactions of a molecule's leftover ligands are left out, and only a few sorts of loss were searched. A form that has given off a by-product is assumed not to return, though on a hydroxylated oxide it might, by taking a neighbouring OH's proton.", "the_inhibitor's_fate": {"TiN(100)": {"r²SCAN+rVV10": ["reacts too slowly to stay", "reacts too slowly to stay", "reacts too slowly to stay"], "rev-vdW-DF2": ["reacts too slowly to stay", "reacts too slowly to stay", "reacts too slowly to stay"], "optB88-vdW": ["reacts too slowly to stay", "reacts too slowly to stay", "reacts too slowly to stay"]}, "SiO₂": {"r²SCAN+rVV10": ["stays", "stays", "is thinned by heat"], "rev-vdW-DF2": ["stays", "stays", "is thinned by heat"], "optB88-vdW": ["stays", "stays", "is thinned by heat"], "HSE06-D3(BJ)": ["stays", "stays", "is thinned by heat"], "ωB97M-V": ["stays", "stays", "is thinned by heat"]}}, "log10_of_the_precursor's_uptake_on_TiN(100)_over_that_on_SiO₂": {"without the inhibitor": {"r²SCAN+rVV10": [0.0, 0.0, 0.1], "rev-vdW-DF2": [0.0, 0.0, 0.2], "optB88-vdW": [0.0, 0.0, 0.0], "spread": [0.0, 0.0, 0.2]}}, "at_250_C": {"the inhibitor": "By r²SCAN+rVV10, on TiN(100) the inhibitor reacts too slowly to stay, and on SiO₂ it stays. On TiN(100) the inhibitor would react in about 10^4.5 s, so a longer dose or a slightly lower barrier would leave some of it. On SiO₂ the inhibitor's own barrier is rough, as its top is no saddle. On SiO₂ heat removes a better-held molecule of the layer in very roughly 10^1 s (C₃H₉OSi* + H* → C₃H₁₀OSi, +2.2 eV), but that uses up the acidic H, and so only thins it. What that leaves can differ from the calculated gap. On SiO₂ one more molecule would still lower the free energy, by about 0.5 eV. On SiO₂ our full layer is denser than most measured trimethylsilyl layers on silica, so a real one may block far less.", "without the inhibitor": "By r²SCAN+rVV10, on TiN(100) the precursor binds by 2.1 eV and stays, and is assumed to be taken up at every collision, which is an upper limit, as any barrier on its way in is left out. On SiO₂ the precursor is taken up by reacting (O–H* + AlH₃(NMe₃) → O–AlH₂(NMe₃)* + H₂), at about 10^4 s⁻¹. Its calculated uptake is within tenfold on the two by all 3 methods. It's over 1 s⁻¹ on both by all 3 methods."}}}